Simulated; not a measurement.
{"formula": "NiSbO4", "space_group": "Imma", "property": "a calculation that gave no result", "of": {"calculation": "magnetocrystalline anisotropy", "settings": {"functional": "r2SCAN", "self-consistent": true}}, "method": {"name": "magnetocrystalline anisotropy, for the crystal as relaxed in r²SCAN+U (U = 2.4 eV on Ni)", "program": "dft"}, "notes": ["The remaining notes are on the crystal's structure and ground state.", "In our tests on oxides, the gap in r²SCAN with a U missed measured ones by 0.5 eV on average, and was about as often too wide as too narrow.", "r²SCAN+U can choose the wrong magnetic order, or give one to a crystal that really has none."], "structure": {"cell": {"a": 5.614, "b": 6.069, "c": 8.761}, "sites": [["Ni", "4c", 0.25, 0.25, 0.25], ["Sb", "4a", 0, 0, 0], ["O", "8h", 0, 0.0415, 0.2285], ["O", "8i", 0.234, 0.25, 0.0035]], "relaxed_in": "r²SCAN+U (U = 2.4 eV on Ni)", "starting_structure": "a calculated one from the Alexandria database"}, "ground_state": {"method": "r²SCAN+U", "program": "dft", "energy_above_hull_meV_per_atom": 216, "magnetic_order": "ferromagnetic"}, "notes_on_the_results": {"notes": ["The anisotropy is not settled, since letting the spins cant changes it by more than their canting explains, as where the runs fill the orbitals in different ways. The finest k-mesh has 125 points, with a smearing of 0.05 eV.", "The remaining notes are on the crystal's structure and ground state.", "Another structure of this formula, one from Alexandria in space group I4_1md, lies 149 meV per atom below the crystal."]}, "run_times": {"this_calculation": ["r²SCAN single point with force-theorem magnetic anisotropy, stopped by an error (12 atoms, 5×5×5 k-mesh, spin-polarised): 35 s on 16 vCPUs (Intel Xeon).", "r²SCAN single point (12 atoms, 5×5×5 k-mesh, spin-polarised): 55 s on 4 vCPUs (Intel Xeon).", "pymatgen, Ewald sums of magnetic dipoles: 1 s on 4 vCPUs (Intel Xeon).", "r²SCAN+SOC single point, 6 runs (12 atoms, 5×5×5 k-mesh): 57 s to 3.8 min each on 16 vCPUs, summing to 12 min.", "Together these used 3.3 vCPU-hours."]}}